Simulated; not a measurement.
{"formula": "CaAlTaO5", "space_group": "C2/c", "property": "point defect", "of": {"defect": "Ta vacancy"}, "method": {"name": "HSE06 supercell at one k-point, with the atoms held where r²SCAN left them after a search in PBEsol, and corrected for its size", "program": "VASP 6.6.1, with our DFT code for the band gap and the permittivities, and pydefect 0.10.1 for the correction", "known_error": "This sort of defect wasn't checked systematically, but donors' levels deeper than 0.1 eV were 0.3 eV from measured ones on average, and anion vacancies' 0.5 eV; it binds localised holes less deeply than our study in r²SCAN, by up to 2 eV in the widest gaps."}, "notes": ["Charges from +3 to −5 were calculated, in a supercell of 80 atoms whose images lie 10.3 Å apart. There, at one mean-value k-point, away from Γ, VASP relaxed 77 defect structures with PBEsol, and then, with r²SCAN, the best at each charge that the defect held. A relaxation stops, often at its first step in the second functional, once it is predicted to gain under 4 meV more in the first or 8 meV in the second, and that gain is counted. One that runs out of steps may have up to 50 meV left. The size correction (after Kumagai and Oba) uses a static permittivity of 12 to 55 by axis.", "In such a compound of Ta, HSE06's gap may be too wide as well as too narrow, and the levels' depths err with it.", "The remaining notes are on the crystal's structure and ground state.", "In a wide-gap oxide of Ti, V, Nb, Ta, Mo or W, the gap in r²SCAN is typically 0 to 15% below the measured edge of absorption, by our tests."], "caution": "Some of these results are doubtful; see the notes after them.", "values": {"host_band_gap_eV": 5.54, "stable_charges": null, "transition_levels": [{"charges": "+3/-3", "above_valence_band_eV": null, "below_conduction_band_eV": null}, {"charges": "-3/-5", "above_valence_band_eV": 3.24, "below_conduction_band_eV": 2.31}]}, "structure": {"cell": {"a": 6.719, "b": 8.939, "c": 7.368, "beta": 114.4}, "sites": [["Ca", "4e", 0, 0.3325, 0.25], ["Al", "4e", 0, 0.6835, 0.25], ["Ta", "4a", 0, 0, 0], ["O", "4e", 0, 0.0744, 0.25], ["O", "8f", 0.1037, 0.2038, 0.6128], ["O", "8f", 0.1913, 0.4419, 0.9127]], "relaxed_in": "r²SCAN", "starting_structure": "a calculated one from the Materials Project"}, "ground_state": {"method": "r²SCAN", "program": "our DFT code", "energy_above_hull_meV_per_atom": 7, "magnetic_order": "none"}, "notes_on_the_results": {"notes": ["VASP then ran HSE06 on nine of the defect's structures and on the perfect cell, with the atoms held. Those are the states that were stable in r²SCAN or might become so, and the hybrid hasn't tested any other charge. The valence-band top is the perfect cell's highest level, moved by r²SCAN's step from its k-point to the true top, and the gap of 5.5 eV is HSE06's by our DFT code. These values leave out spin–orbit coupling, which narrows the ground state's gap by 0.05 eV.", "The study in r²SCAN has these doubts. The closed shell at a charge of +1 came out unstable beside a stable open one, from whose structure it wasn't started. So a lower form or spin of it may have been missed, and its energy and levels aren't settled. The closed shell at a charge of −1 came out unstable beside a stable open one, from whose structure it wasn't started. So a lower form or spin of it may have been missed, and its energy and levels aren't settled. With the Fermi level at the conduction-band bottom, Al on Ta's site and a distant vacancy of Al together cost 3.8 eV less, so there this vacancy may turn into such a pair. By this method a hole also traps itself in the perfect crystal, by 1.01 eV, so no more than the rest of its depth binds it to the defect. The hybrid ran only on its structures, so a level beside a charge of +1 and −1 isn't settled here either.", "As the Fermi level rises through the gap, the defect's charge seems to go from +3 to −3, then −5. (+3/−3) isn't settled, and came out 1.98 eV above the valence-band top and 3.56 eV below the conduction-band bottom. It takes more than one electron at once (negative U), and there the charge +2 lies 0.21 eV higher, +1 lies 0.00 eV higher, 0 lies 0.22 eV higher, −1 lies 0.14 eV higher and −2 lies 0.69 eV higher. (−3/−5) lies 3.24 eV above the valence-band top and 2.31 eV below the conduction-band bottom. It takes more than one electron at once (negative U), and there the charge −4 lies 0.72 eV higher.", "Counting from the valence-band top, the study from r²SCAN's energies, in the same gap, has (+3/0) at 1.85 eV; (0/−3) at 1.98 eV; (−3/−4) unsettled at 2.94 eV; (−4/−5) at 3.15 eV. That study's energy at a charge of −4 isn't plain r²SCAN's, whose self-interaction tends to spread a carrier. The trapped hole's energy is taken from its orbital, as calculated in the same structure without that carrier. Not all of that study's levels are settled.", "At a charge of −5, its 6 nearest O (at first 1.96 to 2.00 Å away) move by 0.1 to 0.6 Å outwards. At a charge of −3, one Ca atom nearby moves 3.3 Å, into the empty site, and then has 6 O at 2.14 to 2.36 Å, and two O have formed a bond of 1.51 Å. At a charge of +3, one O atom nearby moves 1.5 Å, and then has 2 O at 1.44 to 1.49 Å, while one other O atom moves 1.5 Å, and 6 atoms have between them formed 4 O–O bonds of 1.44 to 1.49 Å.", "At a charge of +2, HSE06 leaves a force of 1.6 eV/Å, net of any in the perfect cell, on an atom of a localised state that misses being stable by 0.21 eV, so that state might gain up to some tenths of an eV by relaxing. With self-interaction taken out, the study in r²SCAN traps a hole 3.15 eV from the valence-band top, at a charge of −4. Methods can differ by half an eV or more on such a carrier, even on one structure.", "At a charge of −3 or above, the vacancy's holes can bond the anions around it in many ways. So further starting structures brought those anions together, or moved one towards the empty site. The most promising new structures, if any, were also relaxed in r²SCAN, and count where it finds them clearly lower. A still lower one isn't ruled out. At a charge of −5 the correction for the cell's size is 3.5 eV. It takes the charge as a point, and hasn't been tested here at so high a charge, so what rests on that state is less sure than usual.", "At a charge of −3 it has in effect become Ca on Ta's site beside a vacancy of Ca. No barrier to that change was calculated, so a plain vacancy may persist, with other levels. Only the nearest neighbours are listed, so longer bonds may be left out."]}, "run_times": {"this_property": ["Our DFT code, r²SCAN single point (16 atoms, 48 k-points): 11 s on 4 vCPUs (Intel Xeon Platinum 8488C).", "Our DFT code, HSE06 single point with band energies (16 atoms, 30 k-points, bands at 2 k-points): 37 s on 16 vCPUs (AMD EPYC).", "Our DFT code, r²SCAN single point with band energies (16 atoms, 96 k-points, bands at 4 k-points): 16 s on 4 vCPUs (AMD EPYC).", "Our DFT code, r²SCAN DFPT Γ-point phonons, permittivity and Born charges with their ground state (16 atoms, 48 k-points, further k-points of its own for the field's response): 32 s on 16 vCPUs (AMD EPYC).", "pydefect, finite-size charge corrections, 108 runs: 2 to 7 s each on 4 vCPUs, summing to 4.8 min.", "Its runs, timed or not, include those on the perfect crystal, and the semilocal search for the defect's structures."]}}